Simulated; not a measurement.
{"formula": "RbSeO2Cl", "space_group": "P2_1/m", "property": "refractive index and optical absorption", "method": {"name": "r²SCAN by independent particles, moved to HSE06's gap, without excitons, local fields, phonons or spin–orbit coupling", "program": "dft", "known_error": "In our tests on 54 crystals with direct gaps over 1.2 eV, it missed the refractive index measured below the gap by 3% on average, while Abbe numbers were about a quarter too high, and absorption near the edge was often only half the measured."}, "notes": ["Local fields, which are strong in a molecule or a molecular ion, would lower the index most along its bonds, and can halve the birefringence.", "The onsets share the error of HSE06's gap. In our tests on 150 semiconductors to which it gave 1 to 4 eV, HSE06 missed the measured gap by 0.3 eV on average, and was up to about 1 eV too narrow in ionic ones.", "Coordinates of k are in the reciprocal axes of the conventional cell.", "The remaining notes are on the crystal's structure and ground state.", "The gap in r²SCAN is typically 20 to 30% too narrow, by our tests."], "structure": {"cell": {"a": 5.248, "b": 5.949, "c": 7.841, "beta": 99.43}, "sites": [["Rb", "2e", 0.2047, 0.25, 0.3238], ["Se", "2e", 0.3135, 0.25, 0.8006], ["Cl", "2e", 0.8002, 0.25, 0.8989], ["O", "4f", 0.2857, 0.0285, 0.675]], "relaxed_in": "r²SCAN", "starting_structure": "a calculated one from the Open Quantum Materials Database"}, "values": {"refractive_index_at_long_wavelengths": 1.84, "electronic_permittivity": 3.42, "refractive_index_at_589_nm": 1.95, "refractive_index_at_589_nm_by_polarisation": {"along c": 1.67, "along b": 1.8, "perpendicular to the bc plane": 2.39}, "birefringence_at_long_wavelengths": 0.489, "birefringence_at_589_nm": 0.725, "abbe_number": 7.6, "onset_of_direct_absorption_at_1_per_μm_eV": 3.1, "onset_above_band_gap_eV": 0.01, "onset_of_direct_absorption_at_10_per_μm_eV": 3.16, "direct_absorption_at_589_nm_per_μm": 0, "efficiency_of_an_ideal_solar_cell_0.5_μm_thick_by_direct_absorption_percent": 3.5}, "ground_state": {"method": "r²SCAN", "program": "dft", "energy_above_hull_meV_per_atom": 10, "magnetic_order": "none"}, "notes_on_the_results": {"notes": ["Every transition is moved up by 0.73 eV, which makes the least direct gap 3.09 eV, as in HSE06. That is also its band gap.", "The transition across r²SCAN's least direct gap, at the zone-boundary point k = (0.5, 0, −0.5), is forbidden or nearly so: its Kane energy 2|p|²/m is under 0.01 eV. The first transition at that point whose mean Kane energy is 1 eV or more lies 0.04 eV higher. But absorption is strong just above that gap, so the transition across the least direct gap doesn't describe the edge.", "Some polarisation reaches 1 per μm at 3.09 eV, and at 3.87 eV all of them do, a spread of 0.78 eV. The first polarisation lies nearly perpendicular to the bc plane and the last along b, 90° apart.", "Up to 10 eV, the mean ε₂, smoothed by 0.1 eV, has peaks of 6.2 at 3.3 eV, 2.3 at 5.2 eV, 2.0 at 6.4 eV and 2.8 at 7.9 eV.", "The mean indices, the absorption, its onsets and the efficiency are from n and k averaged over the three principal polarisations, whose permittivities are the eigenvalues of the complex tensor. The electronic permittivity is the mean of those eigenvalues in the static limit, and so needn't be the mean index squared.", "Sunlight (AM1.5G) offers 1.4 mA/cm² above the band gap of 3.09 eV, of which a film 500 nm thick on a mirror, with no reflection at its front, absorbs 1.4. With only the radiative loss of a perfect absorber with that gap, a film's efficiency would be 3.5%."]}, "run_times": {"this_property": ["HSE06 single point with band energies (10 atoms, 40 k-points, bands at 6 k-points): 9 s on 16 vCPUs (AMD EPYC).", "r²SCAN single point with independent-particle optics (10 atoms, 72 k-points, 36-point k-mesh for the optics, 89 bands, k·p interpolation between the k-points): 26 s on 4 vCPUs (AMD EPYC).", "r²SCAN single point with independent-particle optics (10 atoms, 72 k-points, 1 k-point for the optics, 18 empty bands): 12 s on 4 vCPUs (AMD EPYC).", "Together these used 4.9 vCPU-minutes."]}}